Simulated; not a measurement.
{"formula": "AuO", "space_group": "I4_1/a", "property": "Mössbauer parameters", "of": {"nucleus": "197Au"}, "method": {"name": "r²SCAN", "program": "dft", "known_error": "Those of linear gold(I) were 11 to 38% too small, and those of square-planar gold(III) up to 1.9 mm/s off, most of all where the measured one is near zero."}, "notes": ["Spin–orbit coupling is left out, which can move the gradients at and beside Au. In our tests it moved some heavy elements' by next to nothing, and Bi's in Bi₂Se₃ by over half."], "caution": "The crystal's structure or ground state is in some doubt; see the notes after the results.", "values": {"sites": {"Au1": {"isomer_shift_mm_per_s": null, "quadrupole_splitting_mm_per_s": 0.76, "Vzz_1e21_V_per_m2": 6.99, "asymmetry": 0.36, "Vzz_axis": "at 64° to its shortest bond (to O)"}, "Au2": {"isomer_shift_mm_per_s": null, "quadrupole_splitting_mm_per_s": -3.17, "Vzz_1e21_V_per_m2": -28.5, "asymmetry": 0.54, "Vzz_axis": "towards a neighbouring O"}}}, "structure": {"origin_choice": 2, "cell": {"a": 6.821, "c": 9.818}, "sites": [["Au", "8c", 0, 0, 0], ["Au", "8d", 0, 0, 0.5], ["O", "16f", 0.1115, 0.0032, 0.1907]], "relaxed_in": "r²SCAN", "starting_structure": "a guess, made by putting other elements into another crystal's structure, and relaxing or resizing it with learned potentials"}, "ground_state": {"method": "r²SCAN", "program": "dft", "energy_above_hull_meV_per_atom": 39, "magnetic_order": "none"}, "notes_on_the_results": {"notes": ["The parameters are for atoms at rest. Velocities are for the γ ray of 77.3 keV. The splitting has the sign of eQVzz, for the ground level's tabulated quadrupole moment Q of +547 mb (Stone, IAEA, INDC(NDS)-0833, 2021). A site's number counts its element's sites in the structure's order.", "At Au1 the isomer shift comes out as +0.47 mm/s.", "At Au2 the isomer shift comes out as −0.02 mm/s.", "By Löwdin's projections in the DFT code, Au1's d orbitals hold 9.03 electrons, and dxy + dx²−y² − (dxz + dyz)/2 − dz² is −0.44, with z along the axis of Vzz; Au2's d orbitals hold 9.55 electrons, and dxy + dx²−y² − (dxz + dyz)/2 − dz² is +0.37, with z along the axis of Vzz. These counts move charge from anions to cations, so they compare only between sites with like neighbours, and to about 0.03 electron. A positive imbalance makes Vzz more positive, but uneven p orbitals, which aren't counted, often outweigh it.", "The isomer shift is against a source in Pt, from the density at the nucleus by a straight line that is fitted to the measured shifts of 12 sites. It misses those by nearly a fifth of their range, so the shift isn't given as a value.", "The remaining notes are on the crystal's structure and ground state.", "Another structure of this formula, one from OQMD in space group C2/c, lies 35 meV per atom below the crystal.", "In our tests on compounds of Rh, Ir, Pd, Pt or Au with oxygen or a halogen, so narrow a gap in r²SCAN was typically 45 to 65% narrower than HSE06's, which may itself be too wide."]}, "run_times": {"this_property": ["r²SCAN single point with electric field gradients (16 atoms, 200 k-points): 40 s on 4 vCPUs (Intel Xeon).", "r²SCAN single point (16 atoms, 200 k-points): 37 s on 4 vCPUs (Intel Xeon).", "Together these used 5.1 vCPU-minutes."]}}